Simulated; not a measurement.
{"formula": "IrPdSi", "space_group": "Pnma", "property": "relaxed structure and formation energy", "method": {"name": "r²SCAN", "program": "our DFT code", "known_error": "On alloys and other crystals with few anions or none in our tests, it missed measured formation enthalpies by 0.05 eV per atom and volumes by 1.5% on average. Its competing phases and elements may have used any of our builds. Put on one zero, their energies agreed within 0.13 meV per atom in nine of ten, but about one magnetic run in fifty ended in another state."}, "notes": ["A learned potential took the relaxation's first steps, and DFT finished it. No distortion of lower symmetry was looked for, except any that an order of spins or orbitals brings, so the crystal may be unstable against one.", "The values with spin–orbit coupling rest on a further run, with no atom moved. All the others leave it out. In our tests on six compounds, our DFT code and VASP differed by 0.01 eV per atom on average in the coupling's effect on the formation energy.", "The hull is built from a list of measured and predicted phases of these elements, in the same method. Most of those were relaxed by a learned potential and then loosely by DFT, which in a few left the potential's cell as it was.", "In our tests the cohesive energies of 22 transition metals missed by 0.4 eV per atom on average, and a compound carries its elements' errors in proportion.", "The states at the Fermi level are averaged over about 0.1 eV.", "The formation energy is relative to fcc Ir, fcc Pd (ferromagnetic in r²SCAN, unlike the real metal; the moments lower that metal by about 10 meV per Pd atom) and diamond Si.", "Our list of phases has no other structure of this formula, so none was compared."], "structure": {"cell": {"a": 6.117, "b": 3.894, "c": 7.124}, "sites": [["Ir", "4c", 0.1494, 0.25, 0.0684], ["Pd", "4c", 0.0373, 0.25, 0.6669], ["Si", "4c", 0.2646, 0.25, 0.381]], "relaxed_in": "r²SCAN", "before_relaxation": {"source": "a guess, made by putting other elements into another crystal's structure, and relaxing or resizing it with learned potentials", "space_group": "Pnma", "cell": {"a": 6.192, "b": 3.895, "c": 7.031}, "sites": [["Ir", "4c", 0.1494, 0.25, 0.0701], ["Pd", "4c", 0.0358, 0.25, 0.6684], ["Si", "4c", 0.2678, 0.25, 0.3846]]}}, "values": {"formation_energy_eV_per_atom": -0.627, "energy_above_hull_meV_per_atom": 21, "cohesive_energy_eV_per_atom": 5.92, "band_gap_eV": 0.0, "states_at_fermi_level_per_eV_per_atom": 0.53, "unenhanced_sommerfeld_coefficient_mJ_per_K2_per_mol_of_atoms": 1.24, "density_g_per_cm3": 12.79, "volume_Å3_per_atom": 14.14, "magnetic_order": "none", "formation_energy_with_spin_orbit_eV_per_atom": -0.609, "band_gap_with_spin_orbit_eV": 0.0, "states_at_fermi_level_with_spin_orbit_per_eV_per_atom": 0.52, "dimensions_of_bonding": 3, "is_polar": false, "nearest_neighbours_Å": {"Ir–Si": 2.34, "Pd–Si": 2.47}, "neighbours": {"Ir": "4 Si (1 at 2.34, 1 at 2.38 and 2 at 2.42 Å), 6 Pd (2 at 2.82, 1 at 2.90 and 3 at 2.94 Å) and 2 Ir at 2.84 Å [distorted cuboctahedron]", "Pd": "5 Si (1 at 2.47, 2 at 2.71 and 2 at 2.75 Å), 6 Ir (2 at 2.82, 1 at 2.90 and 3 at 2.94 Å) and 2 Pd at 3.11 Å", "Si": "4 Ir (1 at 2.34, 1 at 2.38 and 2 at 2.42 Å) and 5 Pd (1 at 2.47, 2 at 2.71 and 2 at 2.75 Å)"}, "shortest_distances_of_other_pairs_Å": {"Si–Si": 3.58}, "lowest_mixture_of_other_formulas": [{"formula": "Ir3Si2", "space_group": "P-3m1", "share_of_atoms": 0.556, "formation_energy_eV_per_atom": -0.68, "structure_is_by_analogy": true}, {"formula": "Pd3Si", "space_group": "Pnma", "share_of_atoms": 0.444, "formation_energy_eV_per_atom": -0.608, "structure_is_from": "the Materials Project"}], "energy_above_that_mixture_meV_per_atom": 21}, "notes_on_the_results": {"notes": ["The relaxed crystal is itself among the listed phases, one built by analogy with a form of MgIrSi.", "No lower state came from starting with parallel or opposed spins."]}, "run_times": {"relaxation_and_ground_state": ["The learned potential PET-MAD, first guess at the structure, which DFT may not use (12 atoms): 10 s on 4 vCPUs (Intel Xeon).", "Our DFT code, r²SCAN single point, 9 runs (12 atoms): from 12 s (240 k-points, light settings) to 40 s (200 k-points, spin-polarised, light settings) on 4 vCPUs (AMD EPYC), summing to 3.3 min.", "Our DFT code, r²SCAN single point, 4 runs: from 10 s (12 atoms, 540 k-points) to 26 s (24 atoms, 120 k-points, spin-polarised, light settings) on 16 vCPUs (AMD EPYC), summing to 64 s.", "Our DFT code, r²SCAN relaxation (12 atoms, 224 k-points, 6 steps): 12 s on 16 vCPUs (AMD EPYC).", "Our DFT code, r²SCAN single point with band energies (12 atoms, 280 k-points, bands at 246 k-points): 12 s on 16 vCPUs (AMD EPYC).", "Our DFT code, r²SCAN single point with density of states (12 atoms, 108 k-points, 864-point k-mesh for the density of states): 9 s on 16 vCPUs (AMD EPYC).", "Our DFT code, r²SCAN+SOC single point with density of states (12 atoms, 108 k-points, 864-point k-mesh for the density of states): 30 s on 16 vCPUs (AMD EPYC).", "Together these used 48 vCPU-minutes."]}}